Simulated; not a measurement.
{"formula": "YAu", "space_group": "Cmcm", "property": "surface energy and work function", "of": {"face": "(0 1 0)", "termination": "Y, with Au at 0.56 Å beneath it as cut"}, "method": {"name": "r²SCAN on a slab", "program": "dft", "known_error": "In our r²SCAN tests, work functions were 0.2 eV too low on average and up to 0.7 (37 faces of 16 crystals), and five elements' mean surface energies within 21% of measurement; compounds' are untested."}, "notes": ["The surface stress is rough: in our test on one face of a metal, it went from 0.8 to 1.9 N/m with the mesh and the thickness.", "The cut breaks 11.5 Y–Au (3.01 Å) bonds per nm², for the two new faces together.", "The slab is bare and stoichiometric. A learned potential (PET-OMat) chose its cut and starting positions, from which r²SCAN relaxed it. A reconstruction may have been missed, and no other thickness was tried.", "The values leave out spin–orbit coupling."], "structure": {"cell": {"a": 3.742, "b": 10.964, "c": 4.638}, "sites": [["Y", "4c", 0, 0.1383, 0.25], ["Au", "4c", 0, 0.4125, 0.25]], "relaxed_in": "r²SCAN", "starting_structure": "a calculated one from the Materials Project", "slab": {"atoms": 12, "thickness_A": 16.4, "surface_cell": {"a": 3.74, "b": 4.64, "gamma": 90.0}}}, "values": {"surface_energy_J_per_m2": 1.05, "work_function_eV": 3.35, "tensile_surface_stress_averaged_over_directions_N_per_m": 1.0, "outer_atoms_move_out_from_slab_middle_A": {"Y": -0.09}}, "ground_state": {"method": "r²SCAN", "program": "dft", "energy_above_hull_meV_per_atom": 0, "magnetic_order": "none"}, "run_times": {"this_property": ["The learned potential PET-OMat, first guess at the structure, which DFT may not use (4 atoms): 8 s on 4 vCPUs (AMD EPYC).", "The learned potential PET-OMat, screening and relaxations of candidate slabs, 3 runs (at most 112 atoms): from 21 s (1 face) to 66 s (13 faces) on 16 vCPUs, summing to 2.1 min.", "r²SCAN relaxation in a fixed cell, 4 runs (cell with vacuum, 4 steps): from 16 s (12 atoms, 100 k-points) to 26 s (16 atoms, 56 k-points) on 16 vCPUs (AMD EPYC), summing to 82 s.", "r²SCAN single point, 4 runs (cell with vacuum): from 16 s (12 atoms, 180 k-points) to 25 s (16 atoms, 120 k-points) on 16 vCPUs (AMD EPYC), summing to 85 s.", "r²SCAN single point, 3 runs (4 atoms): from 31 s (3,150 k-points) to 37 s (2,160 k-points) on 4 vCPUs (AMD EPYC), summing to 1.7 min.", "Together these used 85 vCPU-minutes.", "These runs were for 4 cuts of its faces together."]}}